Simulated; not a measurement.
{"formula": "Mg6VO8", "space_group": "Fm-3m", "property": "effective masses", "method": {"name": "r²SCAN+U without spin–orbit coupling or phonons, as the bare bands' conductivity masses, averaged over each edge's carriers at 300 K", "program": "The DFT code and BoltzTraP2 26.3.1"}, "notes": ["The distance to the next band is the least at one k-point, among the states within 0.1 eV of the edge.", "The masses are averaged over magnetic domains.", "A density-of-states mass is that of one band with both spins which would hold as many carriers.", "The moments are held in their order, which a real crystal may have lost at 300 K. Another order, even of nearly the same energy, can halve or double a heavy mass.", "These masses can depend strongly on the U, and with the same U two codes differed by a quarter in one of our tests. Real carriers in such a crystal may hop as small polarons, which are left out.", "The remaining notes are on the crystal's structure and ground state.", "r²SCAN+U can choose the wrong magnetic order, or give one to a crystal that really has none.", "A U can give moments to a compound with one d electron that really has none, as it does the metal SrVO₃, and VO₂, whose ions really pair."], "caution": "Some of these results are doubtful; see the notes after them.", "values": {"electron_mass_mₑ": 3.7, "electron_density_of_states_mass_mₑ": 2.4, "effective_density_of_conduction_states_at_300_K_per_cm3": 9.4e+19, "conduction_bottom_at": "X", "distance_to_the_next_conduction_band_of_its_spin_eV": 0.07, "distance_to_the_conduction_bottom_of_the_other_spin_eV": 0.7, "hole_mass_mₑ": 5.3, "hole_density_of_states_mass_mₑ": 3.2, "effective_density_of_valence_states_at_300_K_per_cm3": 1.4e+20, "valence_top_at": "X", "distance_to_the_next_valence_band_of_its_spin_eV": 1.88, "distance_to_the_valence_top_of_the_other_spin_eV": 1.8}, "structure": {"cell": {"a": 8.399}, "sites": [["Mg", "24d", 0, 0.25, 0.25], ["V", "4a", 0, 0, 0], ["O", "8c", 0.25, 0.25, 0.25], ["O", "24e", 0.2305, 0, 0]], "relaxed_in": "r²SCAN+U (U = 1 eV on V)", "starting_structure": "a calculated one from the Alexandria database"}, "ground_state": {"method": "r²SCAN+U", "program": "dft", "energy_above_hull_meV_per_atom": 25, "magnetic_order": "ferromagnetic", "kind_of_order_is_decided_in_this_method": false}, "notes_on_the_results": {"notes": ["The gap of these bands, 1.11 eV, is well under HSE06's, 2.76, but HSE06 can overstate the gaps of such compounds, so either may be the nearer.", "The remaining notes are on the crystal's structure and ground state.", "The magnetic order is undecided, since the lowest states are too close to rank with confidence.", "The gap depends on the order: in r²SCAN+U and on the same k-points, another state, with opposed spins and no net moment, has a gap that is 0.26 eV wider."], "on_the_method": {"known_error": "We have no test on magnets or on bands as narrow as its electrons' and holes', whose masses depend strongly on the functional and the U, and whose real carriers often hop as small polarons."}}, "run_times": {"this_property": ["r²SCAN+U single point with band energies, 4 runs (15 atoms, 384 k-points, spin-polarised): from 14 s (bands at 64 k-points) to 27 s (bands at 320 k-points) on 16 vCPUs (AMD EPYC), summing to 80 s.", "BoltzTraP2, band interpolation and Boltzmann transport (15 atoms, 3 bands, 254 irreducible k-points): 5 s on 4 vCPUs (AMD EPYC).", "Together these used 22 vCPU-minutes."]}}